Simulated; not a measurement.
{"title": "A matched pair for the selective deposition of Ru: Ru(EtCp)₂, with butanal as the inhibitor, on Ru(0001) and on Si₃N₄", "precursor": "Ru(EtCp)₂ [bis(ethylcyclopentadienyl)ruthenium]", "inhibitor": "butanal", "co-reactant": "H₂ [hydrogen]", "series": ["Selective deposition: Ru(EtCp)₂ [bis(ethylcyclopentadienyl)ruthenium], after each inhibitor, on two surfaces. The first is bare Ru(0001), and the second is amorphous Si₃N₄ with 4.3 NH₂ and 4.3 NH per nm²", "Selective deposition: Ru(EtCp)₂ [bis(ethylcyclopentadienyl)ruthenium], after butanal, on two surfaces. The first is bare Ru(0001), and the second is each member in turn"], "method": "Plane-wave PAW DFT, on periodic slabs. Learned potentials quenched any glass and proposed the poses and paths, and r²SCAN+rVV10 refined the lowest, so it gives the structures, bond lengths and charges. The other functionals' energies are single points on those structures, with hybrids only where the slab has a gap. A lower pose or path may exist, and only a few sorts of first reaction were searched. On a layer those were up to three sorts at what is left of the surface, and one attack on the inhibitor.", "known_errors": "Such calculations failed our test of whether they predict a measured selectivity. A kinetic rule, which we fixed beforehand, turned their energies into a call of growth on one surface, on the other, or with no selectivity. It was right for 22 of 50 published cases (44%), where always saying “no selectivity” is right for 25. Of the 25 selective cases it got 6 and had 3 backwards, and it called 9 of the other 25 selective. Where all the functionals agreed it was right for 19 of 38. On 24 further cases it got 11, as does that same guess. This tests the slabs, the energies and that rule together, and says nothing of any one energy's accuracy. The simpler comparisons of rates that are given here weren't tested themselves, and neither they nor the methods' agreement should be read as a forecast of whether or where a film grows. Each surface is one small, ideal patch, which is taken to stay as it is. A rate is that of the most reactive site that was found, however scarce, so a face with few such sites can seem as reactive as one with many. Steps, grain boundaries, dirt, later reactions, the precursor's decomposition in the gas and the growth of nuclei are left out, so a ratio of first steps' rates isn't a film's selectivity. This method's transition states missed our check against measurements: r²SCAN+rVV10 put 18 of 19, mostly of small molecules on silicon and metals, lower against the gas than experiments do, and was off by 0.38 eV on average (76% of their mean size, or 3.7 decades in a rate at 250 °C), and rev-vdW-DF2 by 0.30 eV (59%). A second check judged r²SCAN+rVV10's mean errors by pass marks that we fixed beforehand. Its measurements are mostly of small molecules, and its desorptions mostly of weakly bound ones, near 200 K. The 55 free-energy barriers to desorption from metals were 22% off, mostly too high, which passes, but is no better than guessing one value for all (rev-vdW-DF2 was 30% off, mostly too low, and misses). Without Au and Ag r²SCAN+rVV10's error is 32%, which would miss. The 31 on bare oxides and graphite were 18% off, which passes (rev-vdW-DF2 was 29% off, and misses). The 20 prefactors of desorption were 1.5 decades off, mostly too high, which only just passes, but is no better than guessing one value for all. The 16 free-energy barriers to a first reaction on metals were 26% off, mostly too low, which misses (rev-vdW-DF2 was 26% off, mostly too low, and misses). The 14 free-energy barriers to a layer's decomposition on metals were 51% off, mostly too high, which misses, and is no better than guessing one value for all (rev-vdW-DF2 was 50% off, and misses). The worst was four times too high, in a perfect layer that left its fragments no free site, and 3 more layers gave no value. The 10 chances that a precursor reacts at a collision were 4.2 decades off, too high in 8, which misses, and is no better than guessing one value for all (rev-vdW-DF2 was 4.0 decades off, too high in 8, and misses). About half of those references are our estimates from the dose that saturates a face, whereas the calculation is for its best site. The 12 chances that H₂ or CH₄ reacts at a collision with a metal were 1.6 decades off, too high in 12, which passes (rev-vdW-DF2 was 1.0 decades off, too high in 10, and passes). The 43 full layers' densities were 27% off, which misses. On metals the outcome was right for 42 of 43 molecules that react on heating, and 18 of 27 that leave whole, which misses. Another 5 of its slowest cases hadn't ended. No rate was checked for a precursor of Mo, Ru or Hf, on a native oxide, or for any precursor on a layer. The Si₃N₄ slab isn't in its lowest form. The values here count from the slab as it was prepared, unless they say otherwise.", "definitions": "Energies are electronic ones, in eV, with no zero-point term. A binding energy, a top and a reaction energy count from the surface and the molecule apart, and are negative where they lie lower. A reaction's top is its highest saddle, or what stands in for one, and its products may lie higher still. Its barrier is that top above the whole molecule's bound state, as it's given. No barrier was searched between that state and the gas or a path's start, so the desorption barrier is taken as the binding's size. A reaction's values are those of the site where its path was followed, and its product may lie lower at another. A table of the fastest reaction's rates takes each method's own fastest at each temperature. But on a layer each reaction's way in from the gas was followed too, and gives the top where it's the harder step. A layer's loss counts from the intact layer, with any co-reactant apart. It's that of one of the better-held molecules, so a weaker one may go sooner, and the last ones later. A method that has no value for it is given r²SCAN+rVV10's in the fates. Those and the uptakes are a freshly dosed layer's, before any co-reactant. A star marks what is bound to the surface, and ·H a molecule or ligand that has taken up a hydrogen.", "rates": {"about": "Rates are by transition-state theory, from each named method's energies on r²SCAN+rVV10's structures, with a value for each temperature. The spread is the range of the methods' logarithms. rev-vdW-DF2 and optB88-vdW are close kin, so their agreement shows little. Gases are ideal, with their translation, rigid rotation, symmetry number and spin. Calculated vibrations are r²SCAN+rVV10's harmonic ones, of the whole molecule and of the surface's light atoms that it engages. A small imaginary one counts as real, and any under 50 cm⁻¹ is raised to that. Estimated vibrations come from a rule of ours, which turns a gas's rigid motions into soft vibrations and is fitted to calculated ones, so their prefactors are only typical ones. On 919 calculated states, most of them outside that fit, it misses the free energy's thermal part by 12% on average (about 13-fold in a rate at 280 °C), and by far more with bulky ligands, so it's shifted to match a like calculated state where there is one. For a bulky precursor that is bonded or reacting on an insulator's layer, that shift instead comes from fits of ours to how tightly its structure is held, made on about 4,000 calculated states. With each face left out in turn, they miss those states' thermal part by 5% on average (about threefold in a rate at 250 °C). They're less sure in the most crowded states, and at a top that is no saddle. On a conductor's layer the same fits are used, and are less sure, since they were made on insulators. They're corrected there by half of their mean miss on the clean face, for that precursor or else for others. Every site is taken to cover 0.2 nm², to match the calculated one, to ignore its neighbours and to trap each molecule that strikes it while it's empty. Desorption follows from that by detailed balance. “At once” marks a constant over kT/h, about 10¹³ s⁻¹, where this theory fails and no spread is given. A reaction's rate is how fast an unreacted site is converted for good, if that were its only reaction. A product can fall back until its by-product leaves, or until a further step uses it up, which is assumed to take a second. Only the time that a site spends unreacted is counted, so a rate can exceed that step's. A layer's group that leaves as a molecule counts as lost only once it's in the gas. An H atom that splits off an arriving molecule on a metal is assumed not to return. The rate includes the wait for a molecule, so it can't exceed the collisions, and methods that all reach that limit may still differ on the barrier. Tunnelling, other conformers and a weakly bound molecule's free gliding are left out, so the spread isn't the whole error. These are single steps on an ideal face, and not rates of growth.", "celsius": [150, 250, 350], "pressures_Pa": {"precursor": 10, "inhibitor": 100, "co-reactant": 100}}, "surfaces": {"Ru(0001)": {"is": "bare Ru(0001)", "work_function_eV": {"r²SCAN+rVV10": 5.15}}, "Si₃N₄": {"is": "amorphous Si₃N₄ with 4.3 NH₂ and 4.3 NH per nm²", "note": "This is one patch of 1.2 nm² of one glass, whose sites differ from each other and from other patches'. Its top has tetrahedra that share an edge, which may be unusually reactive.", "slab's_band_edges_from_the_vacuum_eV": {"r²SCAN+rVV10": {"highest_filled": -4.53, "lowest_empty": -0.76}, "HSE06-D3(BJ)": {"highest_filled": -5.15, "lowest_empty": -0.75}}}}, "precursor_on_the_clean_surfaces": {"Ru(0001)": {"cell": "1.01 nm², 64 atoms before the gas, 3×3 k-points and 510 eV", "doubts": ["Some of these results are doubtful; see the notes after them."], "whole_molecule": {"held_by": "3 bonds between its Ru and the face's Ru and 5 bonds between its C and the face's Ru", "shortest_distances_Å": {"its Ru to the face's Ru": 2.56, "its C to the face's Ru": 2.14}, "its_most_stretched_bond": "Ru–C, by 114%", "bader_charge_of_the_bound_molecule_e": -0.38, "binding_energy_eV": {"r²SCAN+rVV10": -3.15, "rev-vdW-DF2": -2.7, "optB88-vdW": -2.62, "spread": "0.53 eV (17%)"}, "vibrations": "calculated", "desorption": {"log10_prefactor_per_second_at_250_C": 18.1, "log10_rate_constant_per_second": {"r²SCAN+rVV10": [-20.3, -13.0, -8.0], "rev-vdW-DF2": [-15.0, -8.6, -4.3], "optB88-vdW": [-14.0, -7.9, -3.7], "spread": [6.3, 5.1, 4.3]}}}, "fastest_reaction_by_r²SCAN+rVV10_at_250_C": {"equation": "Ru(EtCp)₂ → C₁₄H₁₇Ru* + H*, by C–H scission", "doubts": ["Its top is the highest structure on the lowest way through all that DFT's search calculated, and may be no true saddle.", "Some of these results are doubtful; see the notes after them."], "sort": "scission of one of its C–H bonds", "lengths_at_its_top_Å": {"C–H, parting": 1.44}, "bader_charge_of_the_gas's_atoms_at_its_end_e": -0.59, "barrier_eV": {"r²SCAN+rVV10": 0.21, "rev-vdW-DF2": 0.18, "optB88-vdW": 0.22, "spread": "0.04 eV (19%)"}, "reaction_energy_eV": {"r²SCAN+rVV10": -3.94, "rev-vdW-DF2": -3.44, "optB88-vdW": -3.31, "spread": "0.63 eV (16%)"}, "vibrations": "calculated", "log10_prefactor_per_second_at_250_C": 13.0, "notes_on_the_results": {"doubts": ["An approximate top stands in for its transition state, so its rate is rough.", "On its path the molecule comes near its periodic image, so the values include that contact."]}}, "log10_rate_of_the_fastest_reaction_per_site_per_second": {"r²SCAN+rVV10": [4.2, 4.1, 4.1], "rev-vdW-DF2": [4.2, 4.1, 4.1], "optB88-vdW": [4.2, 4.1, 4.1], "spread": [0.0, 0.0, 0.0]}, "other_reactions": [{"equation": "Ru(EtCp)₂ → Ru(EtCp)* + EtCp*", "no_result": "DFT followed it, but its top, its product or its rate was unsound, so its values are left out. As calculated it wasn't clearly faster than those that are given, though it might be."}], "notes_on_the_results": {"doubts": ["The bound molecule comes within 2.3 Å of its periodic image, so its energy includes that contact.", "The bound molecule has a bond far longer than in the gas (Ru–C, by 114%), so it's only loosely called whole. Its binding, and the barriers that count from it, are those of a molecule that has already opened or partly come apart."]}}, "Si₃N₄": {"cell": "1.16 nm², 105 atoms before the gas, 1×1 k-points and 510 eV", "doubts": ["Some of these results are doubtful; see the notes after them."], "whole_molecule": {"held_by": "no bond or hydrogen bond, going by distances", "shortest_distances_Å": {"its H to the face's Si": 2.65}, "bader_charge_of_the_bound_molecule_e": -0.01, "binding_energy_eV": {"r²SCAN+rVV10": -0.91, "rev-vdW-DF2": -0.8, "optB88-vdW": -1.08, "HSE06-D3(BJ)": -1.05, "ωB97M-V": -1.04, "spread": "0.28 eV (31%)"}, "vibrations": "calculated", "desorption": {"log10_prefactor_per_second_at_250_C": 17.6, "log10_rate_constant_per_second": {"r²SCAN+rVV10": [8.0, 9.8, 11.0], "rev-vdW-DF2": [9.3, 10.9, 12.0], "optB88-vdW": [6.0, 8.2, 9.7], "HSE06-D3(BJ)": [6.3, 8.5, 9.9], "ωB97M-V": [6.5, 8.6, 10.0], "spread": [3.3, 2.7, 2.3]}}}, "fastest_reaction_by_r²SCAN+rVV10_at_250_C": {"equation": "N–H* + Ru(EtCp)₂ → N–Ru(EtCp)* + EtCpH", "doubts": ["Some of these results are doubtful; see the notes after them."], "sort": "exchange of its EtCp with the face's N–H", "lengths_at_its_top_Å": {"N–H, parting": 1.43, "H–C, forming": 1.29, "Ru–N, forming": 2.11}, "barrier_eV": {"r²SCAN+rVV10": 2.53, "rev-vdW-DF2": 2.42, "optB88-vdW": 2.37, "HSE06-D3(BJ)": 2.73, "ωB97M-V": 3.03, "spread": "0.66 eV (26%)"}, "reaction_energy_with_the_by_product_in_the_gas_eV": {"r²SCAN+rVV10": 1.74, "rev-vdW-DF2": 1.67, "optB88-vdW": 1.47, "HSE06-D3(BJ)": 1.69, "ωB97M-V": 1.82, "spread": "0.35 eV (20%)"}, "desorption_barrier_of_the_by_product_eV": {"r²SCAN+rVV10": 0.66, "rev-vdW-DF2": 0.56, "optB88-vdW": 0.74, "HSE06-D3(BJ)": 0.54, "ωB97M-V": 0.48, "spread": "0.26 eV (39%)"}, "vibrations": "calculated", "log10_prefactor_per_second_at_250_C": 12.3, "notes_on_the_results": {"doubts": ["A stretch of its way has no located saddle, and a higher one may lie there.", "A path with a saddle 0.18 eV lower was passed over, for its poorer product or its other stages."]}}, "log10_rate_of_the_fastest_reaction_per_site_per_second": {"r²SCAN+rVV10": [-20.0, -16.4, -14.0], "rev-vdW-DF2": [-20.1, -16.5, -14.1], "optB88-vdW": [-16.2, -13.4, -11.4], "HSE06-D3(BJ)": [-20.8, -17.1, -14.5], "ωB97M-V": [-24.4, -20.1, -17.0], "spread": [8.2, 6.7, 5.6]}, "notes_on_the_results": {"doubts": ["The bound molecule comes within 2.7 Å of its periodic image, so its energy includes that contact."]}}}, "inhibitor_on_the_clean_surfaces": {"Ru(0001)": {"cell": "1.01 nm², 64 atoms before the gas, 3×3 k-points and 540 eV", "whole_molecule": {"held_by": "2 bonds between its C and the face's Ru, 2 bonds between its O and the face's Ru and 1 bond between its H and the face's Ru", "shortest_distances_Å": {"its C to the face's Ru": 2.16, "its O to the face's Ru": 2.12, "its H to the face's Ru": 1.82}, "its_most_stretched_bond": "C–O, by 12%", "bader_charge_of_the_bound_molecule_e": -0.56, "binding_energy_eV": {"r²SCAN+rVV10": -1.67, "rev-vdW-DF2": -1.35, "optB88-vdW": -1.28, "spread": "0.39 eV (23%)"}, "vibrations": "calculated", "desorption": {"log10_prefactor_per_second_at_250_C": 18.3, "log10_rate_constant_per_second": {"r²SCAN+rVV10": [-1.5, 2.3, 4.8], "rev-vdW-DF2": [2.2, 5.3, 7.4], "optB88-vdW": [3.1, 6.0, 8.0], "spread": [4.6, 3.7, 3.2]}}}, "fastest_reaction_by_r²SCAN+rVV10_at_250_C": {"equation": "butanal → C₄H₇O* + H*, by C–H scission", "doubts": ["Some of these results are doubtful; see the notes after them."], "sort": "scission of one of its C–H bonds", "lengths_at_its_top_Å": {"C–H, parting": 1.49}, "bader_charge_of_the_gas's_atoms_at_its_end_e": -0.89, "barrier_eV": {"r²SCAN+rVV10": 0.11, "rev-vdW-DF2": 0.15, "optB88-vdW": 0.22, "spread": "0.11 eV (100%)"}, "vibrations": "calculated", "log10_prefactor_per_second_at_250_C": 13.0, "notes_on_the_results": {"doubts": ["Its reaction energy is that of a lower form of the product, to which no way was calculated."]}}, "log10_rate_of_the_fastest_reaction_per_site_per_second": {"r²SCAN+rVV10": [5.5, 5.4, 5.4], "rev-vdW-DF2": [5.5, 5.4, 5.4], "optB88-vdW": [5.5, 5.4, 5.4], "spread": [0.0, 0.0, 0.0]}}, "Si₃N₄": {"cell": "1.16 nm², 105 atoms before the gas, 1×1 k-points and 540 eV", "whole_molecule": {"held_by": "1 hydrogen bond between its O and the face's H", "shortest_distances_Å": {"its O to the face's H": 2.05}, "bader_charge_of_the_bound_molecule_e": -0.04, "binding_energy_eV": {"r²SCAN+rVV10": -0.71, "rev-vdW-DF2": -0.63, "optB88-vdW": -0.8, "HSE06-D3(BJ)": -0.74, "ωB97M-V": -0.75, "spread": "0.17 eV (24%)"}, "vibrations": "calculated", "desorption": {"log10_prefactor_per_second_at_250_C": 17.0, "log10_rate_constant_per_second": {"r²SCAN+rVV10": [9.8, 11.2, 12.1], "rev-vdW-DF2": [10.9, 12.0, 12.8], "optB88-vdW": [8.8, 10.4, 11.4], "HSE06-D3(BJ)": [9.5, 11.0, 11.9], "ωB97M-V": [9.4, 10.9, 11.8], "spread": [2.1, 1.6, 1.4]}}}, "fastest_reaction_by_r²SCAN+rVV10_at_250_C": {"equation": "butanal → C₄H₈O*, with new covalent bonds", "sort": "a reaction in which the face's Si–N bond parts", "lengths_at_its_top_Å": {"Si–N, parting": 1.89, "O–Si, forming": 2.53, "C–N, forming": 1.55}, "bader_charge_of_the_gas's_atoms_at_its_end_e": -0.49, "barrier_eV": {"r²SCAN+rVV10": 0.79, "rev-vdW-DF2": 0.74, "optB88-vdW": 0.89, "HSE06-D3(BJ)": 0.79, "ωB97M-V": 0.89, "spread": "0.15 eV (19%)"}, "vibrations": "calculated", "log10_prefactor_per_second_at_250_C": 11.2}, "log10_rate_of_the_fastest_reaction_per_site_per_second": {"r²SCAN+rVV10": [-2.8, -2.4, -2.2], "rev-vdW-DF2": [-3.2, -2.7, -3.0], "optB88-vdW": [-2.9, -2.5, -2.5], "HSE06-D3(BJ)": [-2.5, -2.1, -2.0], "ωB97M-V": [-3.5, -2.9, -2.6], "spread": [1.0, 0.8, 1.0]}, "other_reactions": [{"equation": "N–H* + butanal → N–(butanal·H)* (one of its paths)", "doubts": ["Some of these results are doubtful; see the notes after them."], "notes_on_the_results": {"doubts": ["At 250 °C its product mostly falls back.", "A neighbouring proton served, and at the path's end its group hasn't got the reacting group's own in return.", "Its reaction energy is that of a lower form of the product, to which no way was calculated."]}}, {"equation": "N–H* + butanal → N–(butanal·H)* (one of its paths)", "doubts": ["Some of these results are doubtful; see the notes after them."], "notes_on_the_results": {"doubts": ["Its reaction energy is that of a lower form of the product, to which no way was calculated."]}}, {"equation": "NH₂* + butanal → N=C₄H₈* + H₂O"}]}}, "inhibitor_layers": {"Ru(0001)": {"form": "a layer of C₄H₇O from butanal, held by C–Ru and O–Ru bonds (butanal → C₄H₇O* + ½ H₂)", "molecules_in_the_cell": 6, "molecules_per_nm2": 3.8, "height_Å": 4.8, "bonds_to_the_face": {"C–Ru": {"for_each_molecule": 3.0, "mean_Å": 2.32}, "O–Ru": {"for_each_molecule": 1.5, "mean_Å": 2.18}}, "share_of_the_face_hidden_from_above": 0.96, "widest_opening_from_above_Å": 0.7, "widest_opening_with_one_missing_Å": 2.8, "energy_of_adding_the_first_eV": {"r²SCAN+rVV10": -1.62, "rev-vdW-DF2": -1.35, "optB88-vdW": -1.27, "spread": "0.35 eV (22%)"}}, "Si₃N₄": {"doubts": ["Some of these results are doubtful; see the notes after them."], "height_Å": 5.4, "bonds_to_the_face": {"C–N": {"mean_Å": 1.43}, "O–Si": {"mean_Å": 1.67}}, "face's_protons_left_in_the_cell": {"N–H": 15}, "energy_of_adding_the_first_eV": {"r²SCAN+rVV10": -1.64, "rev-vdW-DF2": -1.47, "optB88-vdW": -1.55, "HSE06-D3(BJ)": -1.67, "ωB97M-V": -1.63, "spread": "0.20 eV (12%)"}, "notes_on_the_results": {"doubts": ["By r²SCAN+rVV10 this form wouldn't be taken up in 100 s at 100 Pa and then stay for a second, between 100 and 300 °C, so the layer may not form.", "The layer that we call full hides 18% of the face, not counting the face's own groups, and has an opening 9.6 Å wide. One more molecule can be added, and only our criterion on its energy stops the layer there."]}}}, "precursor_on_a_full_layer": {"Ru(0001)": {"cell": "1.57 nm², with 172 atoms in the slab and its layer, 2×2 k-points and a cutoff of 540 eV", "not_searched": ["The clean face's reaction Ru(EtCp)₂ → Ru(EtCp)* + EtCp* wasn't searched here.", "The products of an attack at the O that anchors the inhibitor, with a ligand going to the face's Ru didn't keep their bonds as DFT relaxed them."], "whole_molecule": {"held_by": "no bond or hydrogen bond, going by distances", "shortest_distances_Å": {"its H to an inhibitor's H": 2.14}, "height_of_its_Ru_above_the_undisturbed_layer's_highest_heavy_atom_Å": 2.2, "bader_charge_of_the_bound_molecule_e": 0.02, "binding_energy_eV": {"r²SCAN+rVV10": -0.82, "rev-vdW-DF2": -0.7, "optB88-vdW": -0.97, "spread": "0.27 eV (33%)"}, "vibrations": "estimated", "desorption": {"log10_prefactor_per_second_at_250_C": 18.2, "log10_rate_constant_per_second": {"r²SCAN+rVV10": [9.8, 11.4, 12.5], "rev-vdW-DF2": [11.2, 12.6, "at once"], "optB88-vdW": [8.1, 10.0, 11.3], "spread": [3.1, 2.6, null]}}}, "fastest_reaction_by_r²SCAN+rVV10_at_250_C": {"equation": "Ru(EtCp)₂ → C₁₄H₁₇Ru* + H*, by C–H scission", "doubts": ["Some of these results are doubtful; see the notes after them."], "sort": "scission of one of its C–H bonds", "lengths_at_its_top_Å": {"C–H, parting": 1.74}, "barrier_eV": {"r²SCAN+rVV10": 1.67, "rev-vdW-DF2": 1.71, "optB88-vdW": 1.7, "spread": "0.04 eV (2%)"}, "reaction_energy_eV": {"r²SCAN+rVV10": 0.21, "rev-vdW-DF2": 0.43, "optB88-vdW": 0.15, "spread": "0.28 eV (133%)"}, "vibrations": "estimated", "log10_prefactor_per_second_at_250_C": 12.4, "notes_on_the_results": {"doubts": ["By r²SCAN+rVV10 at 250 °C its H could return within a second, so its rate holds only if that H is carried off.", "The search moved inhibitors by up to 2.1 Å across the face, and the energies include that. No barrier to those moves was calculated, so the layer may block more than this shows."]}}, "log10_rate_of_the_fastest_reaction_per_site_per_second": {"r²SCAN+rVV10": [-10.8, -9.1, -8.0], "rev-vdW-DF2": [-12.6, -10.6, -9.2], "optB88-vdW": [-9.4, -8.0, -7.0], "spread": [3.2, 2.6, 2.2]}}, "Si₃N₄": {"note": "These take the layer as given, though r²SCAN+rVV10 doesn't show it to stay at 150 or 250 or 350 °C.", "cell": "1.16 nm², with 118 atoms in the slab and its layer, 1×1 k-points and a cutoff of 540 eV", "whole_molecule": {"held_by": "no bond or hydrogen bond, going by distances", "shortest_distances_Å": {"its Ru to the face's H": 2.97}, "height_of_its_Ru_above_the_undisturbed_layer's_highest_heavy_atom_Å": -1.7, "bader_charge_of_the_bound_molecule_e": 0.01, "binding_energy_eV": {"r²SCAN+rVV10": -1.07, "rev-vdW-DF2": -0.96, "optB88-vdW": -1.29, "HSE06-D3(BJ)": -1.18, "ωB97M-V": -1.2, "spread": "0.33 eV (31%)"}, "vibrations": "estimated", "desorption": {"log10_prefactor_per_second_at_250_C": 18.2, "log10_rate_constant_per_second": {"r²SCAN+rVV10": [6.8, 9.0, 10.5], "rev-vdW-DF2": [8.2, 10.1, 11.4], "optB88-vdW": [4.2, 6.9, 8.7], "HSE06-D3(BJ)": [5.5, 7.9, 9.6], "ωB97M-V": [5.2, 7.7, 9.4], "spread": [4.0, 3.2, 2.7]}}}, "fastest_reaction_by_r²SCAN+rVV10_at_250_C": {"equation": "N–H* + Ru(EtCp)₂ → N–Ru(EtCp)* + EtCpH", "sort": "exchange of its EtCp with the face's N–H", "lengths_at_its_top_Å": {"N–H, parting": 1.47, "H–C, forming": 1.28, "Ru–N, forming": 2.13}, "barrier_eV": {"rev-vdW-DF2": 2.48, "optB88-vdW": 2.4, "HSE06-D3(BJ)": 2.76, "ωB97M-V": 3.04}, "reaction_energy_with_the_by_product_in_the_gas_eV": {"r²SCAN+rVV10": 1.8, "rev-vdW-DF2": 1.78, "optB88-vdW": 1.51, "HSE06-D3(BJ)": 1.77, "ωB97M-V": 1.82, "spread": "0.31 eV (17%)"}, "desorption_barrier_of_the_by_product_eV": {"r²SCAN+rVV10": 1.1, "rev-vdW-DF2": 1.05, "optB88-vdW": 1.31, "HSE06-D3(BJ)": 1.02, "ωB97M-V": 1.01, "spread": "0.30 eV (27%)"}, "vibrations": "estimated", "log10_prefactor_per_second_at_250_C": 13.0}, "log10_rate_of_the_fastest_reaction_per_site_per_second": {"rev-vdW-DF2": [-19.0, -15.6, -13.3], "optB88-vdW": [-14.4, -11.6, -10.0], "HSE06-D3(BJ)": [-19.6, -16.1, -13.7], "ωB97M-V": [-22.7, -18.6, -15.8]}}}, "precursor_on_a_layer_with_one_molecule_missing": {"Ru(0001)": {"cell": "1.57 nm², with 160 atoms in the slab and its layer, 2×2 k-points and a cutoff of 540 eV", "doubts": ["Some of these results are doubtful; see the notes after them."], "not_searched": ["The clean face's reaction Ru(EtCp)₂ → Ru(EtCp)* + EtCp* wasn't searched here.", "The products of an attack at the O that anchors the inhibitor, with a ligand going to the face's Ru didn't keep their bonds as DFT relaxed them."], "whole_molecule": {"held_by": "no bond or hydrogen bond, going by distances", "shortest_distances_Å": {"its H to an inhibitor's O": 2.21}, "height_of_its_Ru_above_the_undisturbed_layer's_highest_heavy_atom_Å": 1.0, "bader_charge_of_the_bound_molecule_e": -0.01, "binding_energy_eV": {"r²SCAN+rVV10": -0.95, "rev-vdW-DF2": -0.82, "optB88-vdW": -1.19, "spread": "0.37 eV (39%)"}, "vibrations": "estimated", "desorption": {"log10_prefactor_per_second_at_250_C": 18.2, "log10_rate_constant_per_second": {"r²SCAN+rVV10": [8.2, 10.1, 11.4], "rev-vdW-DF2": [9.8, 11.5, 12.5], "optB88-vdW": [5.4, 7.9, 9.5], "spread": [4.4, 3.6, 3.0]}}}, "fastest_reaction_by_r²SCAN+rVV10_at_250_C": {"equation": "Ru(EtCp)₂ → C₁₄H₁₇Ru* + H*, by C–H scission", "doubts": ["Some of these results are doubtful; see the notes after them."], "sort": "scission of one of its C–H bonds", "lengths_at_its_top_Å": {"C–H, parting": 1.58}, "barrier_eV": {"r²SCAN+rVV10": 0.36, "rev-vdW-DF2": 0.56, "optB88-vdW": 0.8, "spread": "0.44 eV (122%)"}, "top_eV": {"r²SCAN+rVV10": -0.59, "rev-vdW-DF2": -0.26, "optB88-vdW": -0.39, "spread": "0.33 eV (56%)"}, "reaction_energy_eV": {"r²SCAN+rVV10": -1.37, "rev-vdW-DF2": -0.95, "optB88-vdW": -1.08, "spread": "0.42 eV (31%)"}, "vibrations": "estimated", "log10_prefactor_per_second_at_250_C": 11.9, "notes_on_the_results": {"doubts": ["By r²SCAN+rVV10 at 250 °C its H could return within a second, so its rate holds only if that H is carried off.", "The search moved inhibitors by up to 2.1 Å across the face, and the energies include that. No barrier to those moves was calculated, so the layer may block more than this shows."]}}, "log10_rate_of_the_fastest_reaction_per_site_per_second": {"r²SCAN+rVV10": [4.2, 3.9, 3.2], "rev-vdW-DF2": [2.1, 1.2, 0.6], "optB88-vdW": [3.5, 2.5, 1.7], "spread": [2.1, 2.7, 2.6]}, "notes_on_the_results": {"doubts": ["The search moved inhibitors by up to 1.7 Å across the face, and the energies include that. No barrier to those moves was calculated, so the layer may block more than this shows."]}}, "Si₃N₄": "The cell holds one molecule, so this is the clean surface."}, "comparison": {"about": "These are calculated steps on ideal slabs, and no forecast of whether or where a film grows, even where the methods agree. A rule that we built on such steps called 22 of 50 published cases of selective deposition rightly (44%), where always saying “no selectivity” gets 25. What follows comes from the same states as the rates above. The precursor's uptake is how often an empty site gains it for at least a second. Where the bound molecule stays that long, every collision is assumed to count, less any that a calculated saddle before that state turns back. Otherwise it's the collisions times the chance of its likeliest reaction that leaves its central atom there. It has a range where a product can fall back or carry that atom off, or where the whole molecule, if it ignored its neighbours, would fill most sites but leaves within a second, as the further step that uses that state up takes a second or no time. Where r²SCAN+rVV10 has a by-product leave within that second, its calculated exit is the further step, and gives no range. By our own criterion the inhibitor stays where a lone molecule takes the layer's form within 100 s at 100 Pa, and then can't return to the gas within a second. A form that loses an H to a metal, or an acidic one to a bare metallic nitride's N or a metal's adsorbed O (whose hop to the metal is assumed), stays instead unless it's over 0.2 eV uphill in free energy, with that H adsorbed or gone as H₂ at 0.1 Pa, and always where we lack the H's energy. The layer is then taken to be complete, unless heat removes one of its molecules, or takes one over the top of a scission on a metal (other than a β hydrogen's), within a second, which may only thin it, and the precursor then has no rate. Nor has it where a form that wouldn't last crosses such a top, or loses one of two fragments other than H, sooner than it returns to the gas. Otherwise, where no form stays the surface is taken to be clean, though a few molecules may still break there, and where only another form does, whose layer wasn't calculated, the precursor has no rate. A layer is full by our own cut-off on what a further molecule gains, and a missing molecule's site is as it was before the inhibitor came. Further bonds, cross-links and reactions of a molecule's leftover ligands are left out, and only a few sorts of loss were searched. A form that has given off a by-product is assumed not to return, though on a hydroxylated oxide it might, by taking a neighbouring OH's proton.", "the_inhibitor's_fate": {"Ru(0001)": {"note": "These leave out its decomposition, which has no calculated rate.", "r²SCAN+rVV10": ["stays unless it decomposes", "stays unless it decomposes", "stays unless it decomposes"], "rev-vdW-DF2": ["stays unless it decomposes", "stays unless it decomposes", "stays unless it decomposes"], "optB88-vdW": ["stays unless it decomposes", "stays unless it decomposes", "stays unless it decomposes"]}, "Si₃N₄": {"note": "These leave out its decomposition, which has no calculated rate.", "r²SCAN+rVV10": ["reacts too slowly to stay", "reacts too slowly to stay", "reacts too slowly to stay"], "rev-vdW-DF2": ["reacts too slowly to stay", "reacts too slowly to stay", "doesn't stay"], "optB88-vdW": ["reacts too slowly to stay", "reacts too slowly to stay", "doesn't stay"], "HSE06-D3(BJ)": ["reacts too slowly to stay", "reacts too slowly to stay", "stays"], "ωB97M-V": ["reacts too slowly to stay", "reacts too slowly to stay", "reacts too slowly to stay"]}}, "log10_of_the_precursor's_uptake_on_Ru(0001)_over_that_on_Si₃N₄": {"without the inhibitor": {"r²SCAN+rVV10": [24.2, 20.6, 18.1], "rev-vdW-DF2": [24.3, 20.7, 18.2], "optB88-vdW": [20.4, 17.5]}}, "at_250_C": {"the inhibitor": "By r²SCAN+rVV10, on Ru(0001) the inhibitor stays unless it decomposes, and on Si₃N₄ it reacts too slowly to stay. On Ru(0001) no rate is given for the layer's loss by heat or H₂. On Si₃N₄ the inhibitor would react in about 10^2.4 s, so a longer dose or a slightly lower barrier would leave some of it. The film's own surface is like Ru(0001), so in this model further doses of the inhibitor would fare on the film as they do there.", "without the inhibitor": "By r²SCAN+rVV10, on Ru(0001) the precursor binds by 3.2 eV and stays, and is assumed to be taken up at every collision, which is an upper limit, as any barrier on its way in is left out. On Ru(0001) its bound state already has a bond far longer than in the gas, and so is partly reacted. On Si₃N₄ the precursor is taken up by reacting (N–H* + Ru(EtCp)₂ → N–Ru(EtCp)* + EtCpH), at under 10^-10 s⁻¹. On Si₃N₄ part of that reaction's way has no calculated top, so the rate may be too high. On Si₃N₄ that reaction may have an easier way than the one that is given, so the rate may be too low. Its calculated uptake is at least tenfold faster on Ru(0001) by all 3 methods."}}, "run_times": {"about": "Measured hours of all the calculations that this pair draws on, most of which other records share. A card is a GPU.", "programs": ["dft", "dft", "PET-MAD-S 1.6.0", "simple-dftd3 1.7"], "r²SCAN+rVV10": {"core_hours": 2172.2, "card_hours": 0.31}, "rev-vdW-DF2": {"core_hours": 259.65}, "optB88-vdW": {"core_hours": 196.66}, "HSE06-D3(BJ)": {"core_hours": 1.03, "card_hours": 0.15}, "ωB97M-V": {"core_hours": 11.91, "card_hours": 0.27}, "searches, and other runs": {"core_hours": 647.66, "card_hours": 0.3}}}